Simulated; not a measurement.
{"formula": "ScHf2Zr8", "space_group": "P-1", "property": "relaxed structure and formation energy", "method": {"name": "r²SCAN", "program": "dft", "known_error": "On alloys and other crystals with few anions or none in our tests, it missed measured formation enthalpies by 0.05 eV per atom and volumes by 1.5% on average. Its competing phases and elements may have used any of our builds. Put on one zero, their energies agreed within 0.13 meV per atom in nine of ten, but about one magnetic run in fifty ended in another state."}, "notes": ["The values with spin–orbit coupling rest on a further run, with no atom moved. All the others leave it out.", "The hull is built from a list of measured and predicted phases of these elements, in the same method. Most of those were relaxed by a learned potential and then loosely by DFT, which in a few left the potential's cell as it was.", "In our tests the cohesive energies of 22 transition metals missed by 0.4 eV per atom on average, and a compound carries its elements' errors in proportion.", "The states at the Fermi level are averaged over about 0.1 eV.", "A label such as Zr1 counts that element's sites, in the structure's order.", "The formation energy is relative to hcp Sc (ferromagnetic in r²SCAN, unlike the real metal; the moments lower that metal by about 40 meV per Sc atom), hcp Hf and ω-Zr (lower in r²SCAN than its usual form).", "Our list of phases has no other structure of this formula, so none was compared."], "values": {"formation_energy_eV_per_atom": 0.093, "energy_above_hull_meV_per_atom": 117, "cohesive_energy_eV_per_atom": 5.57, "band_gap_eV": 0.0, "states_at_fermi_level_per_eV_per_atom": 1.11, "unenhanced_sommerfeld_coefficient_mJ_per_K2_per_mol_of_atoms": 2.62, "density_g_per_cm3": 7.31, "volume_Å3_per_atom": 23.36, "magnetic_order": "none", "formation_energy_with_spin_orbit_eV_per_atom": 0.091, "band_gap_with_spin_orbit_eV": 0.0, "states_at_fermi_level_with_spin_orbit_per_eV_per_atom": 1.11, "dimensions_of_bonding": 3, "is_polar": false, "nearest_neighbours_Å": {"Sc–Hf": 2.93, "Hf–Zr": 2.99, "Zr–Zr": 3.01}, "neighbours": {"Sc": "4 Hf (2 at 2.93 and 2 at 3.72 Å) and 10 Zr at 3.15 to 3.60 Å", "Hf": "2 Sc at 2.93 and 3.72 Å, 8 Zr at 2.99 to 3.31 Å and 1 Hf at 3.02 Å", "Zr1": "3 Hf (1 at 2.99, 1 at 3.07 and 1 at 3.31 Å), 7 Zr at 3.05 to 3.62 Å and 2 Sc at 3.15 and 3.37 Å [distorted anticuboctahedron]", "Zr2": "10 Zr at 3.09 to 3.62 Å, 1 Sc at 3.19 Å and 1 Hf at 3.29 Å", "Zr3": "11 Zr at 3.01 to 3.50 Å and 1 Hf at 3.07 Å [cuboctahedron]", "Zr4": "8 Zr at 3.05 to 3.50 Å, 3 Hf (1 at 3.10, 1 at 3.11 and 1 at 3.17 Å) and 2 Sc at 3.58 and 3.60 Å"}, "lowest_mixture_of_other_formulas": [{"formula": "HfZr2", "space_group": "P6/mmm", "share_of_atoms": 0.545, "formation_energy_eV_per_atom": -0.03, "structure_is_from": "OQMD"}, {"formula": "ScZr8", "space_group": "P6/mmm", "share_of_atoms": 0.409, "formation_energy_eV_per_atom": -0.02, "structure_is_by_analogy": true}, {"formula": "Sc", "share_of_atoms": 0.045}], "energy_above_that_mixture_meV_per_atom": 117}, "structure": {"cell": {"a": 5.377, "b": 5.76, "c": 8.512, "alpha": 92.32, "beta": 102.1, "gamma": 93.38}, "sites": [["Sc", "1a", 0, 0, 0], ["Hf", "2i", 0.4654, 0.3063, 0.1097], ["Zr", "2i", 0.0059, 0.468, 0.8204], ["Zr", "2i", 0.1638, 0.1041, 0.38], ["Zr", "2i", 0.2811, 0.6336, 0.5309], ["Zr", "2i", 0.4235, 0.1728, 0.7465]], "relaxed_in": "r²SCAN", "before_relaxation": {"source": "a calculated one from the Alexandria database", "space_group": "P-1", "cell": {"a": 5.353, "b": 5.758, "c": 8.516, "alpha": 92.18, "beta": 101.68, "gamma": 93.39}, "sites": [["Sc", "1a", 0, 0, 0], ["Hf", "2i", 0.4698, 0.3054, 0.11], ["Zr", "2i", 0.0007, 0.4687, 0.8198], ["Zr", "2i", 0.1646, 0.1009, 0.3787], ["Zr", "2i", 0.2806, 0.6347, 0.5321], ["Zr", "2i", 0.42, 0.1742, 0.7447]]}}, "notes_on_the_results": {"notes": ["DFT reaches this structure both by itself and after a learned potential has taken the relaxation's first steps. No distortion of lower symmetry was looked for, except any that an order of spins or orbitals brings, so the crystal may be unstable against one.", "No lower state came from starting with parallel or opposed spins."]}, "run_times": {"relaxation_and_ground_state": ["The learned potential PET-MAD, first guess at the structure, which DFT may not use (11 atoms): 9 s on 4 vCPUs (Intel Xeon).", "r²SCAN single point, 2 runs (11 atoms, 40 k-points, spin-polarised): 44 to 46 s each on 4 vCPUs (Intel Xeon).", "r²SCAN single point, 21 runs: from 12 s (11 atoms, 140 k-points, spin-polarised, light settings) to 72 s (22 atoms, 70 k-points, spin-polarised, light settings) on 16 vCPUs, summing to 11 min.", "r²SCAN relaxation, 2 runs (11 atoms): 17 s (60 k-points, 4 steps) and 32 s (168 k-points, 7 steps) on 16 vCPUs (Intel Xeon).", "r²SCAN single point with band energies (11 atoms, 192 k-points, bands at 454 k-points): 47 s on 16 vCPUs (Intel Xeon).", "r²SCAN single point with density of states (11 atoms, 90 k-points, 720-point k-mesh for the density of states): 37 s on 16 vCPUs (Intel Xeon).", "r²SCAN+SOC single point with density of states (11 atoms, 90 k-points, 720-point k-mesh for the density of states): 2.5 min on 16 vCPUs (Intel Xeon).", "Together these used 4.2 vCPU-hours."]}}